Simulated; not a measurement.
{"film": "amorphous In–Ga–Zn oxide (In:Ga:Zn = 2:1:2)", "defect": "two H in an oxygen vacancy", "series": "Pairs of H in oxygen vacancies in amorphous In–Ga–Zn oxide (In:Ga:Zn = 2:1:2), from site to site", "method": "Plane-wave PAW DFT in our DFT code, at the one k-point (¼, ¼, ¼) and at the film's own fixed lattice. r²SCAN found the structures, with the middle of a smooth cutoff at 330 eV in the searches and then at 540 eV. HSE06, DD-PBE0 and HISS are single points at those structures, at 510 eV. DD-PBE0 has 1/ε∞ = 0.265 of exact exchange, by the film's calculated ε∞, and HISS is a double range-separated hybrid. An even number of electrons was relaxed without spin, and then tested for a lower magnetic state in r²SCAN, but in the hybrids only at saddles with a narrow gap. \"HSE06, relaxed\" is no single point, but has each structure converged again in HSE06. At each charge DFT relaxed starting structures about the site, and for a full shell that stayed there a learned potential proposed more. The lowest form at the site was taken, which needn't be the lowest in the cell. Where hops were searched, it then settled, step by step, into any lower minimum that it reaches with its electrons kept, either over less than 0.2 eV or, if that minimum is no hop away, by a way no higher than its lowest hop. Values are for the settled form unless they say otherwise. At charge 0 only forms with both H on metals were searched, and others may lie lower. At +2, which was searched less widely, the pair is H₂, or one H on metal with a hydroxyl near it. A formation energy has the Fermi level at the conduction edge, counts O from ½O₂ and H from ½H₂ at rest, and has Kumagai and Oba's correction for a charge's images. A level (q/q′) is the Fermi level at which those charges tie. Levels are counted from the same method's conduction edge in the perfect cell, with its atoms at rest, so a negative one is in the gap and a positive one in the band. That edge is at Γ, from a 2×2×2 mesh. Electrons that spread over more than a quarter of the atoms are the band's, and give no value. Atoms' shares and charges, lengths and harmonic wavenumbers are r²SCAN's. A free energy adds the ideal gas and three modes for each atom that comes or goes, and no other change in the film's vibrations or edges. To see whether the glass itself had relaxed, each full shell's form was undone, with any missing O put back in the best of up to 25 holes. A form one hop away wasn't, and may include such a gain. It's the end of one of the lowest few hops, and others may end lower. In, Ga and Zn count as bonded to O within 2.65, 2.35 and 2.5 Å, and to H within 2.45, 2.2 and 2.25. A bond to O is broken or made if it passes that by 0.15 Å on both sides. Coordinates are in Å from the O, the vacant site, the H or the middle of two H.", "film's_making": "The film is modelled by 7 cubic, periodic and stoichiometric cells of 161 atoms, with no surface and no hydrogen of their own. A learned potential cooled each from a melt, at 10 K/ps from 1,900 to 700 K, at no pressure. 1 more of this film's cells was dropped for beginning to crystallise. r²SCAN relaxed the cells to zero pressure, though a cube keeps a shear stress of about 1 GPa, and aged them: it put a vacancy (neutral, and +2) or a proton at each O, or a hydride beside each metal atom, relaxed, undid that and relaxed again, and kept any form that was over 0.04 eV lower with no O–O or metal–metal bond. A wider search can still find lower ones. A sputtered or ALD film isn't made so, and its structure may differ.", "known_errors": "At 34 sites r²SCAN's search was repeated with twice the effort and another seed. Of their 60 forms, 49 kept their energy within 0.05 eV. Seven came out lower, by up to 0.4 eV (about 30% of r²SCAN's gap), and four higher, by up to 0.75. Forms in five compositions were relaxed again in cells eight times as large, in r²SCAN at the lower cutoff and with no new search. Some bare vacancies then gave their electrons to the band, and fell by 0.4 to 1.5 eV (30% of r²SCAN's gap or more), so the small cell can hold forms that a film wouldn't. They were all three neutral ones whose filled level lay within 0.3 eV of the conduction edge, three of 13 from there to 0.7, and seven of nine at +1 within 0.6, but none of 13 deeper forms. With electrons kept at the defect, 39 levels moved by 0.05 eV (root mean square; 4% of that gap), and 81 formation energies by 0.06, but 20 others, in which more than five atoms move over 0.5 Å, by 0.18 (15%). At the same structures, 16 r²SCAN levels differed in VASP by 0.04 eV, and 40 formation energies by 0.07 (root mean squares; 3 and 5% of the gap). From each method's conduction edge, 29 levels lay on average 0.57 eV higher in r²SCAN than in the RPA with G₀W₀'s edge, and 0.40 higher in HSE06 (19 and 14% of G₀W₀'s gap). DD-PBE0's and HISS's differed from the RPA's by 2 and 5% of it (root mean squares), though their gaps are 17% wider.", "lab_check": "We found no measured thermodynamic level or formation energy of this defect in an amorphous film, so those and their trends with composition are unchecked. HSE06's gap of amorphous InGaZnO₄ is 21% under measured ones, and DD-PBE0's and HISS's are 8 to 9% over.", "cell": {"atoms": "In28 Ga14 Zn28 O91", "side_Å": 12.69, "film's_density_g/cm³": 6.03}, "site": "cell 7, site 105 (In2Zn), an O that was chosen at random, apart from its cell's others", "that_O_in_the_perfect_film": {"its_metals_(and_how_many_O_each_has)": "Zn at 1.98 Å (4 O), In at 2.08 Å (5 O), In at 2.09 Å (6 O)", "Bader_charge_e": -1.29, "electron's_potential_energy_over_the_mean_at_O_eV": 0.25, "atoms_within_3.5_Å_xyz": "O 0.00 0.00 0.00; Zn -1.04 0.06 1.68; In 2.06 0.13 -0.23; In -1.43 -0.74 -1.34; Zn -0.48 2.39 -0.79; O -2.02 1.32 -1.35; O -2.65 -0.63 0.72; O 1.54 2.30 -0.66; O 2.06 -2.03 0.44; O 0.02 -0.89 2.90; O 0.20 -2.52 -1.88; O -1.97 1.77 1.92; Zn 0.94 -2.34 2.11; O 2.48 -0.32 -2.22; O -0.43 -0.36 -3.32; Ga 1.14 -1.30 -2.98"}, "cell's_gap_eV": {"r²SCAN": 1.11, "HSE06": 2.23, "DD-PBE0": 3.07, "HISS": 3.14, "HSE06, relaxed": 2.27}, "calculated_static_permittivity_in_the_correction": 13.2, "charges": [{"charge": "+2", "starting_structures": "31, of which 3 went to another place or bonding", "hydrogen_is": "one H on metal and a hydroxyl", "hydrogen": [{"nearest_O_Å": 2.567, "its_metals": "In at 1.75 Å (5 O)", "other_H_Å": 3.894, "Bader_charge_e": -0.37}, {"nearest_O_Å": 0.973, "next_O_Å": 2.12, "between_those_O_Å": 3.0, "nearest_O's_metals": "Zn at 2.03 Å (4 O), In at 2.08 Å (5 O)", "other_H_Å": 3.894, "Bader_charge_e": 0.61}], "from_the_chosen_site_Å": 2.26, "film's_change": {"furthest_move": "Zn by 1.41 Å", "move_over_0.5_Å": "2 Zn, 3 In and 2 O", "bonds_broken": "3 In–O and 2 Zn–O", "bonds_made": "4 In–O and 2 Zn–O"}, "H's_wavenumbers_cm⁻¹": [3588, 1686, 997, 629, 531, 506], "formation_energy_eV": {"r²SCAN": 1.62, "HSE06": 1.73, "DD-PBE0": 2.44, "HISS": 2.62}, "of_which_the_images'_correction_in_r²SCAN_eV": 0.32, "to_add_for_a_free_energy_eV": {"note": "Those two gases can't be in equilibrium together. In H₂, water sets a far lower potential for O, which wasn't calculated."}}, {"charge": "+1", "starting_structures": "2, of which 2 gave electrons to the conduction band", "no_form": "r²SCAN found none here, and the hybrids weren't tried."}, {"charge": "0", "starting_structures": "39", "hydrogen_is": "two H on metals", "hydrogen": [{"nearest_O_Å": 2.634, "its_metals": "In at 1.85 Å (5 O), Zn at 2.03 Å (3 O)", "other_H_Å": 2.73, "Bader_charge_e": -0.45}, {"nearest_O_Å": 2.456, "its_metals": "Zn at 1.62 Å (3 O), Zn at 1.66 Å (3 O)", "other_H_Å": 2.73, "Bader_charge_e": -0.42}], "from_the_chosen_site_Å": 1.07, "film's_change": {"furthest_move": "O by 1.28 Å", "move_over_0.5_Å": "7 O, 2 In and 5 Zn", "bonds_broken": "3 In–O and 4 Zn–O", "bonds_made": "6 In–O, 2 Ga–O and 3 Zn–O"}, "atoms_within_3.5_Å_xyz": "Zn 0.07 0.90 -0.86; H 0.42 -1.09 -0.71; H -0.42 1.09 0.71; O -1.67 0.22 -1.62; O 2.14 1.11 -0.84; In -1.03 -1.83 -1.58; Zn -1.37 -1.00 2.02; O -2.24 -1.69 0.38; Zn -0.11 2.58 1.25; In -3.13 0.32 -0.09; O -2.47 0.51 1.94; O 0.10 -1.97 2.59; O -0.17 2.47 -2.19", "H's_wavenumbers_cm⁻¹": [1640, 1369, 1247, 770, 601, 492], "formation_energy_eV": {"r²SCAN": 3.52, "HSE06": 3.37, "DD-PBE0": 3.37, "HISS": 3.6, "HSE06, relaxed": 3.37}, "to_add_for_a_free_energy_eV": {"note": "Those two gases can't be in equilibrium together. In H₂, water sets a far lower potential for O, which wasn't calculated."}}], "level_(+2/0)_from_the_conduction_edge_eV": {"r²SCAN": 0.95, "HSE06": 0.82, "DD-PBE0": 0.46, "HISS": 0.49}, "stable_charge_at_the_conduction_edge,_before_any_hop": {"r²SCAN": "+2", "HSE06": "+2", "DD-PBE0": "+2", "HISS": "+2"}, "those_methods_agree_on_it": true, "formation_energy_of_this_site's_vacancy_with_no_H,_before_any_settling_elsewhere,_by_charge_eV": {"+2": {"r²SCAN": 2.74, "HSE06": 2.94, "DD-PBE0": 3.7, "HISS": 4.08, "HSE06, relaxed": 2.99}, "0": {"r²SCAN": 3.45, "HSE06": 3.14, "DD-PBE0": 3.17, "HISS": 3.41, "HSE06, relaxed": 3.08}}, "energy_of_filling_it_from_H₂,_for_each_H,_with_electrons_at_the_conduction_edge_eV": {"from charge 0 to 0": {"r²SCAN": 0.03, "HSE06": 0.12, "DD-PBE0": 0.1, "HISS": 0.1, "HSE06, relaxed": 0.14}, "from charge +2 to 0": {"r²SCAN": 0.39, "HSE06": 0.21, "DD-PBE0": -0.16, "HISS": -0.24, "HSE06, relaxed": 0.19}}, "notes": ["At charge +2, relaxing in HSE06 led to another structure, with a move of 0.8 Å, so that has no value.", "At charge +2, the film doesn't go back once the defect is undone, but in r²SCAN stays 0.27 eV over where it began.", "At charge 0, the film doesn't go back once the defect is undone, but in r²SCAN stays 0.10 eV over where it began."], "note_on_the_runs": "A run of rough relaxations has up to four, with the time of all and the steps of the longest.", "run_times": ["rough r²SCAN relaxations of a search, in our DFT code, 41 runs (161 to 162 atoms): 61 to 876 s each on 8 vCPUs (AMD EPYC, Intel Xeon).", "relaxations with a learned potential, and not DFT, 2 runs (162 atoms): 7 s each on one shared H100.", "r²SCAN relaxation and single point, in our DFT code, 4 runs (161 to 162 atoms): 143 to 226 s each on 8 vCPUs (AMD EPYC, Intel Xeon).", "single points in HSE06, DD-PBE0, HISS, with the search for lower states, in our DFT code, 3 runs (161 to 162 atoms): 35 to 41 s each on one H200.", "HSE06 relaxation and single point, in our DFT code, 3 runs (161 to 162 atoms): 19 to 24 s each on one H200.", "r²SCAN force constants by finite differences, in our DFT code, 3 runs (161 to 162 atoms): 175 to 415 s each on 8 vCPUs (AMD EPYC).", "the molecule O₂ in each method, in our DFT code (2 atoms): 48 s on one H200.", "the molecule H₂ in each method, in our DFT code (2 atoms): 104 s on one H200.", "rough r²SCAN relaxations of a search, in our DFT code (161 atoms): 15 s on one H100.", "r²SCAN relaxation and single point, in our DFT code (161 atoms): 20 s on one H200.", "single points in r²SCAN, HSE06, DD-PBE0, HISS, with the search for lower states, in our DFT code (161 atoms): 128 s on one H200.", "single points in HSE06, with the search for lower states, in our DFT code (161 atoms): 36 s on one H200."]}